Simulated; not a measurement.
{"what": "the Si 2p and O 1s XPS lines at a defect", "defect": "a vacancy of O", "place": "1.7 Å into the amorphous SiO₂ from interface 2, the C face, (000-1), of 4H-SiC under SiO₂", "stack": "SiO₂ on the polar faces of 4H-SiC", "series": ["XPS lines: the O vacancy in a stack of SiO₂ on the polar faces of 4H-SiC, by its depth at interface 2, the C face, (000-1), of 4H-SiC under SiO₂"], "model": "The clean cell has 282 atoms and is 11.1 × 11.1 Å in the plane. It repeats 15 Å of 4H-SiC and 11 Å of amorphous SiO₂, with no vacuum. In the plane the 4H-SiC has r²SCAN's lattice constant (a = 3.078 Å). The film is one small, fully bonded network of about 2.2 g/cm³, which stands in for the glass. Interface 1 has 11 Si–O bonds to the film, with one C adatom on three Si. Interface 2 has eight C–Si and three C–O bonds to the film. The cell is one of 48 networks that were annealed by switching bonds under a model of springs, with eight H atoms on chosen sorts of site. The learned potential PET-MAD relaxed the lowest, and r²SCAN chose among eight for a low energy, a clean gap, a small field in the channel and a usual density. The cell was aged until 47 anneals and pushes with PET-MAD proposed nothing that r²SCAN put 0.01 eV lower. r²SCAN then relaxed its atoms and its period. A real interface has many local structures, and this is only one.", "method": "XPS binding energies by ΔSCF in VASP 6.6.1, with plane waves to 420 eV and PAW potentials, in the screened hybrid HSE06, the meta-GGA r²SCAN and the GGA PBEsol, each self-consistent. A binding energy is the total energy with one core electron taken from one atom, less the ground state's, with the atoms held. The valence electrons relax about the hole. The hole is spherical and has no spin, and the other core electrons are frozen, so there are no multiplets, spin–orbit splittings, satellites or widths. The structures were relaxed beforehand in our DFT code's HSE06. The runs have the one k-point (¼, ¼, ¼). The electron leaves the cell, and the hole's periodic images are removed by this study's own solution of Komsa and Pasquarello's model, with the layers' calculated optical permittivities. That leaves a lone hole at its nearest interface, with the thick layer on each side going on for ever, and with any layer of under 8.5 Å between them as it is. No layer has free carriers. The defect has the lowest form that a search found near its site, from starts that were built by rule or proposed by learned potentials. It's named as it was built, and its bonds show what it became. Only a few of the added and near atoms have a hole. Most near ones were picked for a bond to an added atom or for the largest change of their potential in our DFT code, so they aren't typical. Each charge has the spin that a search for lower electronic states found in our DFT code, and keeps it with the hole. Of the charges that stayed at the defect, those given are up to three that HSE06 has lowest as the Fermi level crosses the gap of 4H-SiC, with the one at its top, and the neutral one of a bare O vacancy. None under −4 was tried, and those over +4 only for some impurities and added protons. The defect's own images are removed by that model too, with static permittivities, and its cell is lined up with the clean stack at the far atoms. The PAW files are C, H, O and Si_GW. VASP's warning from BRMIX comes once, as a charged cell's run starts from neutral atoms' densities, and is harmless there. Where mixing didn't settle, a run went on by direct minimisation, and any error from FEXCP is that first try's.", "known_errors": "Against measurements, this study's HSE06 values (r²SCAN's at metals) were off on average by 0.32 eV (28.4%) in 55 shifts of atoms at interfaces or defects (with the right sign in 50 of the 51 of 0.3 eV or more), 0.33 eV (12.1%) in 16 shifts between layers (with the right sign in 16 of the 16 of 0.3 eV or more) and 0.42 eV (42% of a typical shift of 1 eV) in 38 lines counted from another element's or from a metal's Fermi level. Our marks are 25% with nine right signs in ten for each of the first two groups, and 0.5 eV for the third. By those, the first misses. Without GeO₂'s values, whose miss led us to change Ge's PAW file, the first group was 0.29 eV (26.6%) off, and the first misses. 49 more measured values have no calculated one. A measured peak's assignment to a bonding is itself often inferred, and some were measured on another shell, as Ga's and Ge's 3d. Of the shifts in the first two groups, Si's 36 were 0.20 eV (10.8%) off; O's 12 were 0.50 eV (32.1%) off. As a test of the frozen core, HSE06's shifts between gas molecules were set against all-electron ΔSCF in PySCF: Si 2p was, on average over 5 shifts, 0.26 eV (12%) too large; O 1s was, on average over 15 shifts, 0.02 eV (1%) off. In r²SCAN, a cell of twice the area moved six shifts in three clean stacks by up to 0.04 eV (4% of a shift of 1 eV), and a 4 × 4 mesh of k-points by up to 0.01. A shift between two layers includes this model's interface dipole. Its error can only be judged from the band offsets, which have the functional's own error too. In our DFT code's HSE06 its barrier for holes from 4H-SiC into amorphous SiO₂, at its (0001) face, is 0.64 eV (23%) under the median of 4 laboratories' measurements, which span 1.1 eV. Over this study's defects the size checks average 0.02, 0.03 and 0.07 eV at charges 0, ±1 and ±2 (about 9, 3 and 6% of the initial-state changes), though far-reaching forms have none. At ±3 and ±4, where few have one, the correction for the defect's images averages 0.4 eV (25%). No higher charge has one, so those are the least sure. ", "notes": ["With the defect in charge −1, some of its carriers may lie in one of the stack's own traps, and not on the defect.", "An unpaired electron splits the lines of the atoms that it lies on, and the values are of the mean.", "No value is given where a run didn't converge or gave no result. That is so in HSE06 for Si196 in charge +2.", "No value is given where the hole pulls an empty level under the filled ones, and draws electrons into it, which sudden photoemission need not do. That is so in r²SCAN and PBEsol for Si196 in charge +2, and in PBEsol for Si196 in charge −1.", "No value is given where the hole moves an electron from one of the defect's orbitals to another, which sudden photoemission need not do. That is so in HSE06 and r²SCAN for Si196 in charge −1."], "conventions": "A shift is positive where the binding energy is higher, and counts from a layer's mean line in the clean stack: Si 2p from that of the 4H-SiC and O 1s from that of the amorphous SiO₂. A mean line is that of the layer's regular inner atoms, with their mean initial state and the mean screening of up to three of them. A shift's initial-state part is that of the core's Kohn–Sham level in the ground state, and its final-state part is the rest, which comes from how the hole is screened. Each binding energy is calculated as a difference from the same line in a gas, and put on an absolute scale by the measured Si 2p at 107.3 eV in SiH₄ (as given in Ozaki, arXiv:1607.05544, 2016) and O 1s at 539.9 eV in H₂O (as given in Huang, J. Chem. Theory Comput., 20, 7990, 2024). A shift uses no measured value. The valence edge of 4H-SiC is its bulk's, at the layer's middle in the clean stack, in each functional's own bands, and a crystal's includes spin–orbit coupling. Its distance from this cell's last filled level is our DFT code's, with r²SCAN's for PBEsol. A measurement from the Fermi level is higher by that level's height over the edge. An IAO charge is an atom's charge in our DFT code's intrinsic atomic orbitals, in HSE06, without the hole. Atoms keep their numbers in the clean stack. A depth counts from the plane that divides two layers, which an interface's own atoms can lie on either side of. Interface 1 is the Si face, (0001), of 4H-SiC under SiO₂. Interface 2 is the C face, (000-1), of 4H-SiC under SiO₂. Added atoms follow the last. A change is an atom's binding energy with the defect, less its own in the clean stack. Places in Å count from the defect's centre, with z across the layers. A size check is what a cell of twice the area, relaxed again, would add to a line's initial-state part, going by the potential at that atom in our DFT code's HSE06. The values don't include it.", "mean_lines_of_the_clean_stack": [{"line": "Si 2p", "layer": "4H-SiC", "inner_atoms": 60, "of_which_a_hole_counts_in_the_mean": 1, "shift_eV": "the zero", "Si 2p binding energy from the valence edge of 4H-SiC, eV": {"HSE06": 99.22, "r²SCAN": 99.57, "PBEsol": 99.78}, "standard_deviation_of_their_initial_state_shifts_in_PBEsol_eV": 0.14, "slope_of_the_layer's_initial_state_shifts_along_z_in_PBEsol_eV_per_nm": -0.16, "part of the line that is screening by the other layers, in the continuum model, eV": 0.04}, {"line": "Si 2p", "layer": "amorphous SiO₂", "inner_atoms": 13, "of_which_a_hole_counts_in_the_mean": 3, "shift_eV": {"HSE06": 2.51, "r²SCAN": 2.57, "PBEsol": 2.38}, "Si 2p binding energy from the valence edge of 4H-SiC, eV": {"HSE06": 101.73, "r²SCAN": 102.15, "PBEsol": 102.16}, "standard_deviation_of_their_initial_state_shifts_in_PBEsol_eV": 0.21, "slope_of_the_layer's_initial_state_shifts_along_z_in_PBEsol_eV_per_nm": 0.25, "part of the line that is screening by the other layers, in the continuum model, eV": -0.19}, {"line": "O 1s", "layer": "amorphous SiO₂", "inner_atoms": 29, "of_which_a_hole_counts_in_the_mean": 3, "shift_eV": "the zero", "O 1s binding energy from the valence edge of 4H-SiC, eV": {"HSE06": 530.75, "r²SCAN": 531.24, "PBEsol": 531.48}, "standard_deviation_of_their_initial_state_shifts_in_PBEsol_eV": 0.14, "slope_of_the_layer's_initial_state_shifts_along_z_in_PBEsol_eV_per_nm": 0.25, "part of the line that is screening by the other layers, in the continuum model, eV": -0.17}], "the_same_atoms_in_the_clean_stack": [{"atom": "Si196", "place": "1.2 Å into the amorphous SiO₂ from interface 2", "bonds_angstrom": {"O249": 1.622, "O228": 1.631, "O262": 1.633, "C10": 1.866}, "iao_charge": 1.67, "Si 2p shift, eV": {"HSE06": 1.82, "r²SCAN": 1.85, "PBEsol": 1.72}, "parts_of_PBEsol's_shift_eV": {"initial_state": 0.81, "final_state": 0.91}}, {"atom": "Si204", "place": "1.1 Å into the amorphous SiO₂ from interface 2", "bonds_angstrom": {"O233": 1.604, "O282": 1.639, "O262": 1.656, "C15": 1.86}, "iao_charge": 1.67, "Si 2p shift, eV": {"HSE06": 2.0, "r²SCAN": 2.03, "PBEsol": 1.89}, "parts_of_PBEsol's_shift_eV": {"initial_state": 1.0, "final_state": 0.89}}, {"atom": "O258", "place": "0.6 Å into the amorphous SiO₂ from interface 2", "bonds_angstrom": {"C6": 1.485, "Si201": 1.692}, "bond_angles_degrees": [120], "iao_charge": -0.66, "O 1s shift, eV": {"HSE06": -0.56, "r²SCAN": -0.59, "PBEsol": -0.52}, "parts_of_PBEsol's_shift_eV": {"initial_state": 0.73, "final_state": -1.25}}], "with_the_defect": [{"charge": "+2", "net_spin_moment_mu_B": 0, "place": "1.7 Å into the amorphous SiO₂ from interface 2", "new_bonds_angstrom": {"Si204–O258": 1.68}, "broken_bonds_angstrom": {"Si201–O258": 3.22}, "atoms_with_a_hole": [{"atom": "Si196", "which": "2.0 Å from the defect's centre", "place": "1.0 Å into the amorphous SiO₂ from interface 2", "bonds_angstrom": {"O228": 1.571, "O249": 1.576, "C10": 1.777}, "bond_angles_degrees": [106, 119, 125], "iao_charge": 1.65}, {"atom": "Si204", "which": "2.6 Å from the defect's centre", "place": "0.9 Å into the amorphous SiO₂ from interface 2", "bonds_angstrom": {"O282": 1.619, "O233": 1.621, "O258": 1.685, "C15": 1.852}, "iao_charge": 1.61, "Si 2p shift, eV": {"HSE06": 2.61, "r²SCAN": 2.61, "PBEsol": 2.41}, "parts_of_PBEsol's_shift_eV": {"initial_state": 1.71, "final_state": 0.7}, "change_eV": {"HSE06": 0.61, "r²SCAN": 0.58, "PBEsol": 0.52}, "parts_of_PBEsol's_change_eV": {"initial_state": 0.71, "final_state": -0.19}}, {"atom": "O258", "which": "4.1 Å from the defect's centre", "place": "0.5 Å into the amorphous SiO₂ from interface 2", "bonds_angstrom": {"C6": 1.451, "Si204": 1.685}, "bond_angles_degrees": [118], "iao_charge": -0.67, "O 1s shift, eV": {"HSE06": 0.41, "r²SCAN": 0.35, "PBEsol": 0.34}, "parts_of_PBEsol's_shift_eV": {"initial_state": 1.61, "final_state": -1.27}, "change_eV": {"HSE06": 0.97, "r²SCAN": 0.94, "PBEsol": 0.87}, "parts_of_PBEsol's_change_eV": {"initial_state": 0.88, "final_state": -0.01}}], "near_atoms_angstrom": {"O233": [-0.48, 1.87, -0.28], "Si196": [-1.7, -0.88, 0.65], "O271": [1.72, -1.3, 0.99], "Si204": [0.66, 2.35, 0.77], "C10": [-1.31, -0.75, 2.38], "O249": [-1.66, -2.29, -0.05], "O228": [-2.83, -0.08, -0.09], "C15": [0.8, 1.51, 2.42], "Si28": [0.4, -0.22, 3.02], "O282": [2.07, 2.49, 0.0], "C14": [1.68, -1.48, 2.44], "H186": [-2.09, 2.22, 1.44], "Si210": [-1.1, 3.03, -1.31], "Si214": [2.85, -2.06, 0.1], "O261": [3.26, -1.17, -1.13], "O252": [-2.3, 2.33, -2.12], "C12": [-2.15, 2.19, 2.53], "O258": [0.34, 3.96, 1.15]}, "PBEsol's initial-state changes of the near atoms' lines, with no hole, eV": {"O233 1s": 1.54, "Si196 2p": 2.06, "O271 1s": 1.51, "Si204 2p": 0.71, "C10 1s": 2.02, "O249 1s": 1.85, "O228 1s": 1.89, "C15 1s": 1.12, "Si28 2p": 1.24, "O282 1s": 0.79, "C14 1s": 1.16, "Si210 2p": 1.07, "Si214 2p": 1.32, "O261 1s": 1.22, "O252 1s": 0.79, "C12 1s": 0.95}}, {"charge": "0", "net_spin_moment_mu_B": 0, "place": "1.7 Å into the amorphous SiO₂ from interface 2", "atoms_with_a_hole": [{"atom": "Si196", "which": "1.5 Å from the defect's centre", "place": "1.1 Å into the amorphous SiO₂ from interface 2", "bonds_angstrom": {"O228": 1.654, "O249": 1.656, "C10": 1.887}, "bond_angles_degrees": [96, 104, 109], "iao_charge": 1.18, "Si 2p shift, eV": {"HSE06": 0.93, "r²SCAN": 0.91, "PBEsol": 0.87}, "parts_of_PBEsol's_shift_eV": {"initial_state": 0.69, "final_state": 0.18}, "change_eV": {"HSE06": -0.89, "r²SCAN": -0.95, "PBEsol": -0.85}, "parts_of_PBEsol's_change_eV": {"initial_state": -0.13, "final_state": -0.72}, "size_check_eV": -0.02}, {"atom": "Si204", "which": "1.5 Å from the defect's centre", "place": "1.1 Å into the amorphous SiO₂ from interface 2", "bonds_angstrom": {"O233": 1.61, "O282": 1.676, "C15": 1.879}, "bond_angles_degrees": [99, 101, 117], "iao_charge": 1.24, "Si 2p shift, eV": {"HSE06": 1.3, "r²SCAN": 1.25, "PBEsol": 1.19}, "parts_of_PBEsol's_shift_eV": {"initial_state": 0.98, "final_state": 0.21}, "change_eV": {"HSE06": -0.7, "r²SCAN": -0.78, "PBEsol": -0.7}, "parts_of_PBEsol's_change_eV": {"initial_state": -0.02, "final_state": -0.68}, "size_check_eV": -0.01}, {"atom": "O258", "which": "5.1 Å from the defect's centre", "place": "0.6 Å into the amorphous SiO₂ from interface 2", "bonds_angstrom": {"C6": 1.484, "Si201": 1.694}, "bond_angles_degrees": [120], "iao_charge": -0.66, "O 1s shift, eV": {"HSE06": -0.57, "r²SCAN": -0.6, "PBEsol": -0.53}, "parts_of_PBEsol's_shift_eV": {"initial_state": 0.72, "final_state": -1.25}, "change_eV": {"HSE06": -0.01, "r²SCAN": -0.01, "PBEsol": -0.01}, "parts_of_PBEsol's_change_eV": {"initial_state": -0.01, "final_state": 0.0}, "size_check_eV": -0.01}], "near_atoms_angstrom": {"Si196": [-1.26, -0.64, 0.55], "Si204": [0.6, 1.28, 0.55], "O233": [-0.53, 2.21, -0.12], "O271": [1.8, -1.46, 1.04], "O249": [-1.54, -2.19, 0.03], "O228": [-2.69, -0.01, 0.0], "C10": [-1.32, -0.76, 2.43], "O282": [2.0, 2.08, 0.09], "C15": [0.78, 1.39, 2.42], "Si28": [0.37, -0.31, 3.08], "C14": [1.69, -1.56, 2.49], "H186": [-2.21, 2.2, 1.38], "Si210": [-1.06, 3.23, -1.25], "Si214": [2.88, -2.35, 0.19], "O261": [3.3, -1.44, -1.07], "O252": [-2.2, 2.45, -2.11], "C12": [-2.18, 2.19, 2.48], "O258": [0.34, 4.97, 1.06]}, "PBEsol's initial-state changes of the near atoms' lines, with no hole, eV": {"Si196 2p": -0.13, "Si204 2p": -0.02, "O233 1s": 0.15, "O271 1s": 0.27, "O249 1s": -0.04, "O228 1s": -0.08, "C10 1s": -0.04, "O282 1s": -0.12, "C15 1s": 0.02, "Si28 2p": -0.06, "C14 1s": 0.07, "Si210 2p": 0.07, "Si214 2p": 0.14, "O261 1s": 0.07, "O252 1s": -0.02, "C12 1s": 0.0}}, {"charge": "−1", "net_spin_moment_mu_B": 1, "hirshfeld_spins_in_dft's_HSE06": {"Si196": 0.64}, "place": "1.7 Å into the amorphous SiO₂ from interface 2", "new_bonds_angstrom": {"Si201–O256": 1.65, "Si204–O258": 1.68}, "broken_bonds_angstrom": {"C3–O256": 2.68, "Si201–O258": 3.36}, "atoms_with_a_hole": [{"atom": "Si196", "which": "1.8 Å from the defect's centre", "place": "1.2 Å into the amorphous SiO₂ from interface 2", "bonds_angstrom": {"O249": 1.627, "O228": 1.642, "C10": 1.909}, "bond_angles_degrees": [98, 108, 112], "iao_charge": 1.19}, {"atom": "Si204", "which": "2.6 Å from the defect's centre", "place": "0.9 Å into the amorphous SiO₂ from interface 2", "bonds_angstrom": {"O282": 1.618, "O233": 1.622, "O258": 1.676, "C15": 1.847}, "iao_charge": 1.6, "Si 2p shift, eV": {"HSE06": 1.26, "r²SCAN": 1.3, "PBEsol": 1.19}, "parts_of_PBEsol's_shift_eV": {"initial_state": 0.41, "final_state": 0.78}, "change_eV": {"HSE06": -0.74, "r²SCAN": -0.73, "PBEsol": -0.7}, "parts_of_PBEsol's_change_eV": {"initial_state": -0.59, "final_state": -0.11}}, {"atom": "O258", "which": "4.1 Å from the defect's centre", "place": "0.5 Å into the amorphous SiO₂ from interface 2", "bonds_angstrom": {"C6": 1.449, "Si204": 1.676}, "bond_angles_degrees": [120], "iao_charge": -0.67, "O 1s shift, eV": {"HSE06": -0.85, "r²SCAN": -0.88, "PBEsol": -0.78}, "parts_of_PBEsol's_shift_eV": {"initial_state": 0.36, "final_state": -1.14}, "change_eV": {"HSE06": -0.29, "r²SCAN": -0.29, "PBEsol": -0.26}, "parts_of_PBEsol's_change_eV": {"initial_state": -0.37, "final_state": 0.11}}], "near_atoms_angstrom": {"Si196": [-1.5, -0.79, 0.47], "O233": [-0.48, 1.93, -0.29], "O271": [1.86, -1.29, 1.02], "Si204": [0.64, 2.34, 0.8], "C10": [-1.34, -0.76, 2.37], "O249": [-1.7, -2.34, 0.02], "O228": [-2.95, -0.21, -0.04], "C15": [0.78, 1.5, 2.44], "Si28": [0.37, -0.26, 2.99], "O282": [2.06, 2.5, 0.03], "C14": [1.7, -1.49, 2.45], "H186": [-2.1, 2.2, 1.46], "Si214": [2.54, -2.28, -0.08], "Si210": [-1.1, 3.08, -1.28], "O261": [3.04, -1.28, -1.24], "O242": [1.52, -3.6, -0.19], "O252": [-2.31, 2.38, -2.1], "O258": [0.28, 3.93, 1.19]}, "PBEsol's initial-state changes of the near atoms' lines, with no hole, eV": {"Si196 2p": -0.82, "O233 1s": 0.17, "O271 1s": -0.3, "Si204 2p": -0.59, "C10 1s": -0.09, "O249 1s": -0.59, "O228 1s": -0.44, "C15 1s": -0.16, "Si28 2p": -0.24, "O282 1s": -0.58, "C14 1s": -0.44, "Si214 2p": -0.58, "Si210 2p": -0.01, "O261 1s": -0.25, "O242 1s": -0.94, "O252 1s": -0.08}}], "agreement_of_the_functionals_on_the_changes": {"margin": 0.1, "all methods": {"on_each_atom's_sign": {"agree": 6, "disagree": 0, "too_close_to_tell": 1}, "on_each_pair's_order": {"agree": 20, "disagree": 0, "too_close_to_tell": 1}}, "r²SCAN against HSE06": {"on_each_atom's_sign": {"agree": 6, "disagree": 0, "too_close_to_tell": 1}, "on_each_pair's_order": {"agree": 20, "disagree": 0, "too_close_to_tell": 1}, "mean_difference": -0.0271, "mean_absolute_difference_as_percent_of_the_mean_size": 5.0, "mean_absolute_difference_in_changes_between_atoms_as_percent_of_their_mean_size": 4.7}, "PBEsol against HSE06": {"on_each_atom's_sign": {"agree": 6, "disagree": 0, "too_close_to_tell": 1}, "on_each_pair's_order": {"agree": 20, "disagree": 0, "too_close_to_tell": 1}, "mean_difference": -0.0114, "mean_absolute_difference_as_percent_of_the_mean_size": 7.1, "mean_absolute_difference_in_changes_between_atoms_as_percent_of_their_mean_size": 7.9}}, "median minutes for one hole on 32 CPUs, with each functional starting from the last one's orbitals": {"PBEsol": 2.9, "r²SCAN": 3.9, "HSE06": 18.4}, "run_times": ["single points of the ground state in VASP, in PBEsol, then r²SCAN, then HSE06, 4 runs (281 to 282 atoms): 1,246 to 4,492 s each on 32 vCPUs (AMD EPYC, Intel Xeon).", "single points with a core hole in VASP, in PBEsol, then r²SCAN, then HSE06, 19 runs (281 to 282 atoms): 969 to 4,229 s each on 32 vCPUs (AMD EPYC, Intel Xeon).", "single points with a core hole in VASP, in PBEsol, then r²SCAN, 2 runs (281 atoms): 768 to 854 s each on 32 vCPUs (AMD EPYC, Intel Xeon)."]}